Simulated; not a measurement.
{"material": "amorphous Si₀.₆La₀.₄O₁.₈ on Si", "family": "amorphous insulators on silicon, germanium and other cubic channels", "design": {"channel": "Si", "host": "Si", "guest": "La", "share": 0.4, "nitrogen": 0}, "what": "one cell of amorphous Si₀.₆La₀.₄O₁.₈", "formula": "La16O72Si24", "method": "Quenched from the melt with the learned potential PET-MAD, which also gave the vibrations, and relaxed with its cell in r²SCAN (our DFT code). The gap with vibrations is from one snapshot, so its difference from the gap at rest is noisy. A gap is at Γ. It passes over one filled level for every 20 anions, and up to as many empty ones that are spread over fewer than ten atoms. The optical permittivity is from r²SCAN in VASP.", "check_against_measurements": {"summary": "This method failed its check, against internal photoemission from one group on 12 channels and photoemission from seven groups on silicon. Between channels, a change in the insulator's conduction edge over the channel's valence edge was 0.68 eV off (root mean square), where 0.5 was allowed and predicting no change gives 0.70. A change of insulator was 0.69 eV off for electrons, against 0.64, and 0.87 for holes, against 0.92. Without silica, both were about twice as far off as predicting no change. Against internal photoemission, the conduction edges of insulators other than silica lay 0.5 eV too low on silicon, on average, and 0.5 eV too high on germanium. Barriers for holes were 0.7 eV too high on average, and Al₂O₃'s and HfO₂'s on silicon 0.9 to 2.3 eV too high. Nine of the alloy channels weren't compared, SiGe among them. The channel's gap, which the barrier for electrons subtracts, is unchecked, as are the density, the permittivity and the bonds.", "properties": {}}, "caveats": ["By our own rule, a cell is partly crystallised if its cations' strongest Bragg peak is over half a perfect crystal's. Glassy ones have 0.15 to 0.4 of it, and some lie between.", "The hybrid's gaps of these glasses can miss those of real films by about 2 eV either way. Silica's is 9.9 eV against a measured 8.9 (Afanas'ev and Stesmans, 2000)."], "quench_ps": 13.8, "partly_crystallised": false, "density_g_cm3": 4.139, "optical_permittivity_zz": 2.949, "gap_ev": {"r2scan": 4.803, "hse06": 5.805, "dielectric_dependent_pbe0": 7.414, "dielectric_dependent_pbe0_with_vibrations": 7.343}, "cations": {"La": {"anions_around": 7.25, "median_bond_angstrom": 2.531}, "Si": {"anions_around": 4.0, "median_bond_angstrom": 1.627}}, "largest_force_left_ev_angstrom": 0.058, "structure_from_learned_potential": {"lattice_angstrom": [[11.751, 0.0, 0.0], [0.0, 11.751, 0.0], [0.0, 0.0, 11.751]], "sites_fractional": [["O", 0.5329, 0.5138, 0.7283], ["O", 0.975, 0.3365, 0.8285], ["O", 0.5604, 0.3935, 0.3628], ["Si", 0.6587, 0.4452, 0.4469], ["O", 0.3351, 0.3345, 0.0098], ["Si", 0.1194, 0.2023, 0.1643], ["Si", 0.3447, 0.6531, 0.5254], ["O", 0.0607, 0.6823, 0.3331], ["Si", 0.9642, 0.7386, 0.0111], ["O", 0.5823, 0.0559, 0.7004], ["O", 0.3796, 0.6696, 0.6612], ["O", 0.7676, 0.4912, 0.7001], ["O", 0.6378, 0.3445, 0.812], ["O", 0.8137, 0.1693, 0.7736], ["O", 0.6419, 0.5814, 0.4756], ["Si", 0.171, 0.7405, 0.3901], ["La", 0.1786, 0.0568, 0.7704], ["Si", 0.9179, 0.2191, 0.8596], ["O", 0.6512, 0.5986, 0.9404], ["Si", 0.2122, 0.3253, 0.9505], ["O", 0.2771, 0.7228, 0.3038], ["La", 0.6611, 0.17, 0.921], ["La", 0.4115, 0.3457, 0.4968], ["Si", 0.3947, 0.7958, 0.332], ["O", 0.081, 0.1907, 0.6522], ["O", 0.6592, 0.7541, 0.6383], ["O", 0.2495, 0.167, 0.1939], ["O", 0.3131, 0.4577, 0.6807], ["La", 0.6962, 0.2961, 0.2413], ["O", 0.1164, 0.2733, 0.0432], ["O", 0.3632, 0.0263, 0.6978], ["O", 0.526, 0.776, 0.0535], ["La", 0.1277, 0.3827, 0.7022], ["O", 0.4421, 0.1602, 0.3825], ["O", 0.7731, 0.4067, 0.3857], ["O", 0.3675, 0.9253, 0.309], ["Si", 0.8507, 0.0321, 0.7928], ["O", 0.1314, 0.5239, 0.1658], ["La", 0.5156, 0.439, 0.9595], ["O", 0.1594, 0.4489, 0.9199], ["O", 0.147, 0.8755, 0.4106], ["La", 0.7387, 0.7813, 0.8364], ["O", 0.8372, 0.9347, 0.7012], ["O", 0.8783, 0.6733, 0.762], ["O", 0.3744, 0.5705, 0.8705], ["Si", 0.7099, 0.6922, 0.524], ["Si", 0.1042, 0.3372, 0.3825], ["La", 0.2565, 0.6103, 0.0392], ["La", 0.9178, 0.0046, 0.064], ["O", 0.5812, 0.9875, 0.0305], ["O", 0.7776, 0.9915, 0.9029], ["O", 0.9496, 0.8317, 0.9096], ["Si", 0.0054, 0.1705, 0.5394], ["O", 0.5591, 0.2681, 0.0694], ["Si", 0.6588, 0.0011, 0.1521], ["Si", 0.8726, 0.5743, 0.6652], ["O", 0.2115, 0.2453, 0.8398], ["O", 0.4562, 0.5723, 0.1102], ["O", 0.0526, 0.643, 0.9675], ["O", 0.9244, 0.5544, 0.2241], ["O", 0.9765, 0.0822, 0.8466], ["O", 0.5474, 0.8521, 0.8446], ["O", 0.871, 0.2246, 0.9871], ["O", 0.2071, 0.687, 0.5141], ["Si", 0.5348, 0.6766, 0.1491], ["La", 0.2653, 0.0752, 0.3685], ["O", 0.9702, 0.8095, 0.1283], ["O", 0.8421, 0.6647, 0.0201], ["O", 0.7662, 0.4513, 0.0712], ["O", 0.7454, 0.8979, 0.1745], ["O", 0.224, 0.7981, 0.0571], ["Si", 0.7324, 0.5818, 0.0485], ["O", 0.7209, 0.788, 0.4272], ["La", 0.3985, 0.1442, 0.0573], ["O", 0.6745, 0.141, 0.3824], ["Si", 0.5521, 0.0773, 0.373], ["O", 0.0035, 0.5341, 0.6626], ["O", 0.4627, 0.1499, 0.8655], ["Si", 0.3969, 0.5497, 0.7372], ["O", 0.9257, 0.897, 0.4335], ["O", 0.5538, 0.0311, 0.2375], ["O", 0.071, 0.2975, 0.2539], ["O", 0.0901, 0.474, 0.3814], ["Si", 0.2423, 0.8969, 0.967], ["O", 0.6707, 0.6402, 0.1625], ["O", 0.3805, 0.9328, 0.9753], ["La", 0.8468, 0.7484, 0.2809], ["O", 0.0778, 0.0685, 0.4686], ["Si", 0.6432, 0.4285, 0.704], ["O", 0.8394, 0.6411, 0.5473], ["O", 0.1886, 0.0231, 0.9762], ["O", 0.499, 0.7367, 0.2672], ["O", 0.8815, 0.1235, 0.5534], ["O", 0.0385, 0.095, 0.1766], ["Si", 0.4632, 0.1243, 0.7267], ["La", 0.7545, 0.9879, 0.5162], ["Si", 0.0439, 0.9317, 0.4908], ["La", 0.9769, 0.4474, 0.0298], ["O", 0.0088, 0.2904, 0.4709], ["La", 0.4897, 0.8802, 0.6423], ["O", 0.4096, 0.7683, 0.471], ["O", 0.7368, 0.1112, 0.1268], ["O", 0.2245, 0.2864, 0.4242], ["O", 0.3779, 0.5391, 0.4669], ["O", 0.0719, 0.9025, 0.6229], ["Si", 0.0513, 0.5529, 0.2737], ["La", 0.0656, 0.7449, 0.7513], ["O", 0.433, 0.2334, 0.6522], ["O", 0.6255, 0.3837, 0.5728], ["Si", 0.5077, 0.8821, 0.9708], ["O", 0.5503, 0.9762, 0.4671], ["O", 0.2095, 0.8527, 0.8376]]}, "structure_after_r2scan": {"lattice_angstrom": [[12.192, -0.046, -0.218], [-0.046, 11.584, -0.124], [-0.218, -0.124, 11.506]], "sites_fractional": [["O", 0.5217, 0.5063, 0.7295], ["O", 0.9775, 0.3333, 0.8333], ["O", 0.5566, 0.3933, 0.3545], ["Si", 0.6484, 0.4498, 0.4452], ["O", 0.332, 0.338, 0.0163], ["Si", 0.1279, 0.198, 0.1577], ["Si", 0.3481, 0.6557, 0.5251], ["O", 0.0686, 0.6807, 0.3326], ["Si", 0.9577, 0.7385, 0.0197], ["O", 0.5718, 0.0678, 0.7212], ["O", 0.3868, 0.6735, 0.6633], ["O", 0.7544, 0.4965, 0.7029], ["O", 0.6367, 0.3436, 0.8122], ["O", 0.8176, 0.1654, 0.7731], ["O", 0.6279, 0.587, 0.4768], ["Si", 0.1786, 0.741, 0.3867], ["La", 0.1795, 0.0599, 0.7697], ["Si", 0.9196, 0.2162, 0.8643], ["O", 0.6523, 0.5946, 0.939], ["Si", 0.2137, 0.3286, 0.95], ["O", 0.2784, 0.7221, 0.2984], ["La", 0.6591, 0.1666, 0.912], ["La", 0.4119, 0.3481, 0.4896], ["Si", 0.3948, 0.795, 0.3293], ["O", 0.0715, 0.1888, 0.6554], ["O", 0.6602, 0.7654, 0.6334], ["O", 0.2539, 0.1688, 0.195], ["O", 0.3026, 0.4649, 0.6746], ["La", 0.6959, 0.3011, 0.2371], ["O", 0.1214, 0.2709, 0.0369], ["O", 0.3597, 0.034, 0.6943], ["O", 0.5339, 0.7735, 0.0574], ["La", 0.1207, 0.3873, 0.6991], ["O", 0.4425, 0.1548, 0.381], ["O", 0.7625, 0.4198, 0.39], ["O", 0.3701, 0.9259, 0.3044], ["Si", 0.8537, 0.0273, 0.7937], ["O", 0.1351, 0.5196, 0.1662], ["La", 0.5072, 0.4328, 0.9565], ["O", 0.1605, 0.4534, 0.9206], ["O", 0.1519, 0.8773, 0.4083], ["La", 0.7336, 0.7753, 0.8401], ["O", 0.844, 0.9319, 0.6942], ["O", 0.8708, 0.6739, 0.7642], ["O", 0.3727, 0.5711, 0.8731], ["Si", 0.7046, 0.6957, 0.5199], ["Si", 0.1118, 0.3333, 0.3828], ["La", 0.2573, 0.6086, 0.0445], ["La", 0.9059, 0.0063, 0.0755], ["O", 0.5849, 0.9853, 0.0254], ["O", 0.7771, 0.9882, 0.8991], ["O", 0.9405, 0.8342, 0.9191], ["Si", 0.005, 0.1698, 0.5331], ["O", 0.5614, 0.2703, 0.0699], ["Si", 0.6587, 0.9993, 0.1531], ["Si", 0.8609, 0.5717, 0.6653], ["O", 0.2136, 0.2525, 0.8318], ["O", 0.4573, 0.5689, 0.1092], ["O", 0.0425, 0.6435, 0.9744], ["O", 0.9359, 0.5418, 0.2271], ["O", 0.9756, 0.0779, 0.8539], ["O", 0.5499, 0.8417, 0.8419], ["O", 0.8753, 0.225, 0.9935], ["O", 0.2158, 0.6882, 0.5124], ["Si", 0.5373, 0.6723, 0.1526], ["La", 0.2661, 0.0715, 0.3689], ["O", 0.9685, 0.8112, 0.1404], ["O", 0.8369, 0.6671, 0.0323], ["O", 0.771, 0.4487, 0.0741], ["O", 0.7455, 0.8985, 0.1799], ["O", 0.2342, 0.8023, 0.0596], ["Si", 0.7317, 0.5777, 0.0508], ["O", 0.7234, 0.7863, 0.4183], ["La", 0.402, 0.1435, 0.0637], ["O", 0.67, 0.1438, 0.3827], ["Si", 0.5524, 0.0771, 0.3736], ["O", 0.9862, 0.5291, 0.664], ["O", 0.4548, 0.1668, 0.8727], ["Si", 0.3919, 0.5507, 0.737], ["O", 0.9329, 0.8893, 0.4249], ["O", 0.5551, 0.0256, 0.2353], ["O", 0.0775, 0.292, 0.2505], ["O", 0.1041, 0.4725, 0.3858], ["Si", 0.2527, 0.8994, 0.9672], ["O", 0.6679, 0.6322, 0.1673], ["O", 0.3887, 0.9223, 0.9663], ["La", 0.8537, 0.7365, 0.2841], ["O", 0.077, 0.0685, 0.4627], ["Si", 0.6348, 0.4299, 0.7049], ["O", 0.8274, 0.6386, 0.545], ["O", 0.2202, 0.0348, 0.9769], ["O", 0.4972, 0.7337, 0.271], ["O", 0.8832, 0.1266, 0.5338], ["O", 0.0524, 0.0865, 0.1647], ["Si", 0.4539, 0.1354, 0.7321], ["La", 0.7617, 0.9846, 0.5024], ["Si", 0.0479, 0.9298, 0.4841], ["La", 0.9775, 0.4426, 0.031], ["O", 0.0173, 0.2933, 0.4697], ["La", 0.4939, 0.8876, 0.6439], ["O", 0.4081, 0.7735, 0.472], ["O", 0.7338, 0.1119, 0.1291], ["O", 0.226, 0.2803, 0.4301], ["O", 0.3805, 0.542, 0.4611], ["O", 0.0729, 0.9034, 0.6198], ["Si", 0.0606, 0.5479, 0.2756], ["La", 0.0465, 0.7549, 0.7569], ["O", 0.4318, 0.2441, 0.653], ["O", 0.6173, 0.3847, 0.5698], ["Si", 0.5116, 0.8753, 0.9691], ["O", 0.5586, 0.9772, 0.4709], ["O", 0.1992, 0.8561, 0.8398]]}, "run_times": ["r²SCAN and HSE06 on the channel's crystal in our DFT code (8 atoms): 26 s on 16 vCPUs (Intel Xeon).", "melt, quench and vibrations of the glass with PET-MAD, 6 runs (112 atoms): 1,949 to 2,708 s each on 4 vCPUs (AMD EPYC).", "r²SCAN relaxation of the glass in our DFT code, 6 runs (112 atoms): 209 to 543 s each on 16 vCPUs (AMD EPYC).", "levels of the glass in our DFT code, once with HSE06 and twice with dielectric-dependent PBE0, 6 runs (112 atoms): 307 to 638 s each on 16 vCPUs (AMD EPYC).", "melt and quench of the insulator on the channel with PET-MAD, 10 runs (216 atoms): 477 to 1,360 s each on 16 vCPUs (AMD EPYC, Intel Xeon).", "r²SCAN relaxation of the stack in our DFT code, 10 runs (216 atoms): 111 to 256 s each on 16 vCPUs (AMD EPYC, Intel Xeon)."]}